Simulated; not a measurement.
{"formula": "CdC2O2N2H6I2", "space_group": "P-1", "property": "orbital make-up of the electronic states", "method": {"name": "r²SCAN+rVV10, with Löwdin's projections of the states", "program": "our DFT code", "known_error": "In our tests on 61 crystals, our DFT code and VASP agreed within 0.05 eV on a centre and 1 point on a share nine times in ten, but another choice of orbitals often changes a share by 10 to 60% of itself, and typically moves a centre by 0.1 eV, or by 0.3 for an early metal's d and 0.7 for a metal's p."}, "notes": ["Our DFT code projects the states on free atoms' orbitals, made orthogonal by Löwdin's method, and our own script averages over energy, so counts and shares are approximate.", "A shell's centre is the mean energy of the middle 80% of its filled states, over all its element's atoms, and its marks are the means around their 10% and 90% points. Its count includes its share of the bonds, so a formally empty shell has one too.", "In our tests against measurement (in arXiv:1505.05245 and arXiv:2007.11150), r²SCAN put the d states of Zn and Cd 1.6 to 3.2 eV too high.", "Energies are from the valence-band top, and states are counted down to −12 eV, or −17 for Cd 4d. A shell may have gaps between its marks, so its centre is a mean and needn't be a level. Weight in a distant band can pull a mark far out, and the centre too.", "The shares of the highest filled and the lowest empty state are means over any states that are degenerate with them. Those within 0.3 eV can differ, since a flatter band nearby can outweigh that state.", "These states are calculated without spin–orbit coupling, which would split I 5p.", "The remaining notes are on the crystal's structure and ground state.", "The gap in r²SCAN+rVV10 is typically 20 to 30% too narrow, by our tests."], "caution": "Some of these results are doubtful; see the notes after them.", "values": {"filled_shells": {"Cd 4d": {"electrons_per_atom": 10.0, "centre_eV": -7.5, "lower_mark_eV": -7.8, "upper_mark_eV": -6.9}, "C 2p": {"electrons_per_atom": 2.1, "centre_eV": -6.77, "lower_mark_eV": -9.9, "upper_mark_eV": -4.9}, "O 2p": {"electrons_per_atom": 4.7, "centre_eV": -4.17, "lower_mark_eV": -8.2, "upper_mark_eV": -1.5}, "N 2p": {"electrons_per_atom": 4.1, "centre_eV": -6.31, "lower_mark_eV": -10.8, "upper_mark_eV": -1.9}, "H 1s": {"electrons_per_atom": 0.6, "centre_eV": -7.88, "lower_mark_eV": -11.2, "upper_mark_eV": -3.1}, "I 5p": {"electrons_per_atom": 5.6, "centre_eV": -1.27, "lower_mark_eV": -2.7, "upper_mark_eV": -0.5}}, "shares_within_0.3_eV_of_the_valence_band_top_percent": {"I 5p": 95, "Cd 4d": 3, "O 2p": 1, "N 2p": 1, "the rest": 1}, "shares_within_0.3_eV_of_the_conduction_band_bottom_percent": {"I 5p": 19, "O 2p": 4, "H 1s": 3, "C 2p": 1, "N 2p": 1, "the rest": 70}, "shares_of_the_highest_filled_state_percent": {"I 5p": 96, "Cd 4d": 3, "O 2p": 1}, "shares_of_the_lowest_empty_state_percent": {"I 5p": 19, "H 1s": 5, "O 2p": 3, "C 2p": 1, "N 2p": 1, "the rest": 71}}, "structure": {"cell": {"a": 4.169, "b": 7.424, "c": 8.236, "alpha": 115.99, "beta": 95.72, "gamma": 95.55}, "sites": [["Cd", "1a", 0, 0, 0], ["C", "2i", 0.1669, 0.8, 0.2707], ["O", "2i", 0.0273, 0.9349, 0.2556], ["N", "2i", 0.2216, 0.7854, 0.4244], ["H", "2i", 0.1427, 0.8819, 0.5408], ["H", "2i", 0.2556, 0.6856, 0.1536], ["H", "2i", 0.3272, 0.6688, 0.4252], ["I", "2i", 0.4227, 0.6902, 0.816]], "relaxed_in": "r²SCAN+rVV10", "starting_structure": "a calculated one from the Materials Project"}, "ground_state": {"method": "r²SCAN+rVV10", "program": "our DFT code", "energy_above_hull_meV_per_atom": 87, "magnetic_order": "none"}, "notes_on_the_results": {"notes": ["What a shell has below the lowest energy that is counted, as in the 2s bands of N, O and F, is left out, so its count can be short. That limit may run through a band here, so the marks and centres of N 2p and H 1s may depend on it.", "The rest of the states lies in shells that aren't named, such as most elements' outer s, or in no orbital, as between the atoms. At the conduction-band bottom it is so large that the named shells are a poor description. Most metals' empty p shells aren't projected on, so their neighbours' counts and shares take in part of that weight."]}, "run_times": {"this_property": ["Our DFT code, r²SCAN+rVV10 single point with density of states (15 atoms, 96 k-points, 1,008-point k-mesh for the density of states): 41 s on 16 vCPUs (AMD EPYC)."]}}